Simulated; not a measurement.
{"material": "amorphous SiO₂/largely crystalline HfO₂ with an oxide layer of 50% Mg and 50% V, at 3.6×10¹⁴ cations/cm²", "family": "thinner and thicker dipole layers between amorphous silica and largely crystalline hafnia", "design": {"dopant": "V", "codopant": "Mg", "share": 50, "cations": 4}, "added_cations_1e14_per_cm2": {"Mg": 1.81, "V": 1.81}, "method": "Learned potentials made this structure. NEP89 quenched the two films, and PET-MAD relaxed them, and then, with every mass set to 25 u, melted the middle of the stack at 5000 K, held it at 3200 K for 4.5 ps, cooled it to 1400 K in 9 ps and then to 100 K, and relaxed it. r²SCAN at 500 eV (PAW, Γ point, dipole correction) then relaxed it for up to 12 steps, towards 0.12 eV/Å. Atoms tagged 0 stayed where the potentials put them, and those tagged 2 moved as one body. The undoped stacks' and crystalline oxides' values were calculated beforehand in the DFT code, with the same PAW files. A threshold shift is the vacuum step of a blank, which is the same stack with a layer of HfO₂, less this stack's. The blank's layer has as many cations as this one. What HSE06 adds to the blank is taken from a blank with eight. No cell was tested for whether bonds still join the silica to the hafnia.", "check_against_measurements": "At this dose the method failed its check. With La, Al and Y, mean shifts from the blank were 0.165 V off, where predicting no shift gives 0.166, though the three came out in the measured order. From the stack with no layer, which wasn't the check's zero, they were 0.05 V off. The measured values were interpolated or scaled from other doses, and the other elements and quantities are unchecked at this one. Measured with Mg alone, in other stacks: −0.2 V (Ritzenthaler et al., ICICDT 2015) and −0.5 V (Sato et al., VLSI Symposium 2008), both at unknown doses. No measured shift was compared for V.", "limits": "There is no silicon channel, gate metal or fixed charge, and the layer was put at the interface by hand. The potentials have no explicit long-range electrostatics. PET-MAD's energies favour large dipoles more than r²SCAN's do, so it probably exaggerates differences between layers. The slab's free faces can set its gap. The melt's height is fixed by an assumed volume for each oxide, which the added thickness mostly repeats.", "note": "This is one small glass. Its step scatters from glass to glass by 0.6 to 1.2 V, depending on the layer, so only the mean of many is a prediction. A state's shares are as the DFT code divides it among the atoms, and another division would give other shares.", "zero_of_the_shifts": "The blank only adds HfO₂ to HfO₂, which should shift nothing, yet its vacuum step lies 0.21 ± 0.05 V from that of the stack with no layer, for an unknown cause. So the zero of these shifts is unsure by about that much, and those from the blank were mostly more negative than the measured ones. This layer's mean shift is negative from the blank and positive from the stack with no layer, so the calculation doesn't show which way it moves a threshold.", "threshold_shift_of_all_cells_V": {"mean": -0.188, "standard_error": 0.069, "cells": 125, "mean_from_the_stack_with_no_layer": 0.022}, "r2SCAN": {"vacuum_step_hafnia_less_silica_eV": -3.093, "slab_gap_eV": 0.332, "highest_filled_state_shares": {"Si": 0.04, "O": 0.95, "Hf": 0.0, "V": 0.0, "Mg": 0.02}, "lowest_empty_state_shares": {"Si": 0.0, "O": 0.22, "Hf": 0.03, "V": 0.75, "Mg": 0.0}, "threshold_shift_V": 1.561, "largest_force_left_eV_per_angstrom": 0.061, "dopants": {"Mg": {"effective_coordination_number": 3.4, "oxygen_bond_angstrom": 1.896, "share_of_its_oxygens_on_Si": 0.75, "share_of_its_oxygens_on_Hf": 0.0}, "V": {"effective_coordination_number": 3.88, "oxygen_bond_angstrom": 1.738, "share_of_its_oxygens_on_Si": 0.22, "share_of_its_oxygens_on_Hf": 0.56}}, "Si_O_Si_bridges": 41, "oxygens_on_one_Si": 14, "O_O_bonds": 0}, "structure_from_the_learned_potentials": {"cell_angstrom": [10.5, 10.5, 28.0], "elements": "Si O O Si O O O O O O O O O O Si O O O O Si O Si O Si O O O Si O O Si O Si Si O O O O O Si O O Si Si Si Si Si O O O O O O Si Si O O O Si Si Si Si O O O O O O Si Si O O O O Hf O O Hf Hf O O Hf O O O O O Hf Hf O O Hf Hf O O Hf O O O O O Hf O O O Hf Hf Hf O O Hf O O O Hf O O O O O O O O Hf O Hf Hf Hf Hf O O O O O O O O Hf Hf Hf Hf O O O O V O O V O Mg O O O Mg", "tags": "10011111001101001000000010101101100110010001010000011001001111001111100122122122222111111222112121112121222112121222112211221121211122121222111111111111111", "positions_angstrom": [[6.02, 5.777, 9.967], [6.033, 1.217, 6.473], [3.886, 8.082, 8.789], [5.337, 6.836, 12.76], [1.102, 1.326, 11.999], [1.282, 6.112, 11.978], [10.221, 0.158, 10.138], [6.833, 4.445, 10.407], [4.447, 2.524, 8.199], [1.002, 2.716, 5.436], [3.101, 2.557, 12.996], [7.196, 1.865, 10.821], [8.086, 0.843, 8.158], [1.476, 7.699, 9.904], [3.244, 1.565, 8.729], [6.092, 9.52, 8.005], [0.988, 7.009, 14.524], [9.304, 9.105, 8.207], [6.905, 5.936, 6.201], [1.547, 9.244, 6.04], [5.449, 5.414, 8.452], [9.769, 4.477, 8.668], [0.288, 3.91, 7.568], [2.596, 6.413, 6.163], [7.085, 1.877, 14.113], [10.462, 9.365, 5.76], [7.869, 9.872, 10.429], [6.982, 0.121, 7.175], [0.566, 9.469, 12.707], [5.062, 6.013, 11.385], [2.14, 1.703, 6.051], [8.789, 3.542, 12.023], [4.907, 9.766, 12.033], [4.805, 9.402, 8.976], [7.857, 9.764, 6.107], [8.962, 3.292, 9.399], [3.582, 0.167, 12.218], [8.753, 5.523, 7.978], [1.642, 5.239, 5.565], [2.708, 1.514, 11.842], [5.622, 3.816, 6.3], [9.032, 7.354, 6.144], [8.516, 5.862, 6.414], [7.556, 0.526, 11.622], [4.952, 2.414, 6.649], [10.475, 0.183, 11.79], [9.152, 8.893, 6.572], [4.192, 6.049, 6.143], [2.104, 0.169, 5.499], [2.278, 7.878, 5.458], [9.487, 4.816, 5.553], [2.963, 1.91, 10.286], [9.675, 7.458, 11.144], [5.515, 5.344, 6.816], [2.284, 7.912, 8.54], [5.209, 9.55, 10.488], [2.138, 6.531, 7.718], [2.01, 1.713, 7.687], [8.919, 10.319, 9.2], [0.442, 6.664, 10.661], [0.782, 5.801, 13.462], [7.966, 3.338, 10.706], [3.814, 0.082, 8.567], [1.738, 9.137, 7.643], [0.129, 5.354, 9.742], [8.993, 0.577, 12.41], [6.785, 7.138, 9.811], [5.605, 10.321, 15.172], [6.015, 1.388, 15.106], [0.465, 4.179, 5.978], [3.65, 2.209, 5.701], [6.342, 10.403, 12.496], [7.229, 10.174, 22.498], [1.981, 3.162, 22.515], [6.888, 8.337, 18.406], [1.982, 10.167, 22.503], [4.425, 6.659, 22.564], [10.149, 10.241, 17.19], [5.854, 3.163, 21.024], [9.669, 3.166, 22.561], [7.229, 3.17, 22.491], [0.609, 10.168, 21.031], [9.67, 6.67, 22.555], [1.442, 4.466, 14.074], [7.376, 4.718, 14.472], [7.024, 7.04, 12.911], [0.175, 8.361, 16.677], [4.862, 3.042, 17.19], [7.27, 5.068, 18.474], [1.981, 6.67, 22.514], [4.425, 3.157, 22.559], [0.611, 3.169, 21.04], [2.062, 5.049, 18.412], [6.358, 3.099, 18.829], [9.994, 4.917, 20.746], [4.328, 9.784, 16.502], [2.018, 8.415, 20.552], [0.958, 0.034, 18.656], [8.576, 6.83, 15.544], [9.711, 3.103, 15.408], [7.266, 8.417, 20.546], [10.041, 6.534, 17.106], [9.992, 8.419, 20.74], [0.617, 6.433, 18.86], [2.021, 4.92, 20.558], [8.524, 8.418, 22.128], [3.273, 1.41, 22.137], [7.436, 1.2, 18.413], [3.212, 6.403, 17.556], [7.267, 4.925, 20.542], [2.146, 1.682, 18.442], [4.424, 10.16, 22.562], [5.988, 6.596, 18.977], [9.67, 10.168, 22.554], [8.52, 1.418, 22.125], [7.264, 1.418, 20.54], [4.572, 2.2, 15.282], [6.041, 10.185, 18.863], [9.993, 1.421, 20.741], [4.738, 1.411, 20.74], [3.845, 0.945, 17.574], [1.483, 2.298, 16.515], [4.743, 4.914, 20.749], [3.273, 8.409, 22.137], [3.433, 3.381, 18.552], [4.604, 6.17, 16.194], [8.521, 4.917, 22.129], [1.031, 9.007, 14.589], [5.855, 10.163, 21.029], [0.82, 3.215, 18.879], [8.284, 9.811, 17.834], [9.641, 5.595, 13.434], [2.017, 1.422, 20.552], [4.741, 8.411, 20.746], [0.759, 4.856, 16.804], [7.231, 6.669, 22.508], [0.039, 0.062, 15.331], [0.612, 6.668, 21.037], [5.86, 6.664, 21.034], [3.276, 4.911, 22.142], [2.574, 3.103, 14.814], [9.29, 1.721, 17.684], [2.81, 9.326, 15.435], [5.934, 4.842, 16.947], [4.695, 8.338, 12.735], [8.128, 6.096, 14.073], [8.355, 6.889, 18.204], [5.423, 8.099, 16.903], [10.205, 3.254, 16.936], [3.609, 4.331, 16.026], [7.901, 7.891, 11.054], [4.805, 6.296, 14.216], [8.958, 4.402, 17.612], [6.493, 1.701, 16.716], [8.474, 3.095, 13.789]]}, "structure_after_r2SCAN": {"cell_angstrom": [10.5, 10.5, 28.0], "elements": "Si O O Si O O O O O O O O O O Si O O O O Si O Si O Si O O O Si O O Si O Si Si O O O O O Si O O Si Si Si Si Si O O O O O O Si Si O O O Si Si Si Si O O O O O O Si Si O O O O Hf O O Hf Hf O O Hf O O O O O Hf Hf O O Hf Hf O O Hf O O O O O Hf O O O Hf Hf Hf O O Hf O O O Hf O O O O O O O O Hf O Hf Hf Hf Hf O O O O O O O O Hf Hf Hf Hf O O O O V O O V O Mg O O O Mg", "tags": "10011111001101001000000010101101100110010001010000011001001111001111100122122122222111111222112121112121222112121222112211221121211122121222111111111111111", "positions_angstrom": [[5.98, 5.813, 9.936], [6.033, 1.217, 6.473], [3.886, 8.082, 8.789], [5.233, 6.911, 12.619], [1.098, 1.359, 11.997], [1.25, 6.367, 11.976], [10.231, 0.232, 10.087], [6.839, 4.534, 10.455], [4.447, 2.524, 8.199], [1.002, 2.716, 5.436], [3.055, 2.666, 12.937], [7.18, 1.937, 10.829], [8.086, 0.843, 8.158], [1.412, 7.754, 9.866], [3.244, 1.565, 8.729], [6.092, 9.52, 8.005], [0.764, 7.165, 14.588], [9.304, 9.105, 8.207], [6.905, 5.936, 6.201], [1.547, 9.244, 6.04], [5.449, 5.414, 8.452], [9.769, 4.477, 8.668], [0.288, 3.91, 7.568], [2.596, 6.413, 6.163], [7.115, 2.075, 13.848], [10.462, 9.365, 5.76], [7.88, 9.942, 10.405], [6.982, 0.121, 7.175], [0.544, 9.474, 12.585], [4.942, 6.044, 11.292], [2.14, 1.703, 6.051], [8.905, 3.621, 11.878], [4.908, 9.856, 12.013], [4.805, 9.402, 8.976], [7.857, 9.764, 6.107], [8.903, 3.287, 9.312], [3.6, 0.274, 12.229], [8.753, 5.523, 7.978], [1.642, 5.239, 5.565], [2.689, 1.581, 11.815], [5.622, 3.816, 6.3], [9.032, 7.354, 6.144], [8.516, 5.862, 6.414], [7.563, 0.591, 11.603], [4.952, 2.414, 6.649], [10.467, 0.24, 11.726], [9.152, 8.893, 6.572], [4.192, 6.049, 6.143], [2.104, 0.169, 5.499], [2.278, 7.878, 5.458], [9.487, 4.816, 5.553], [2.941, 1.949, 10.268], [9.576, 7.473, 11.087], [5.515, 5.344, 6.816], [2.284, 7.912, 8.54], [5.217, 9.618, 10.48], [2.138, 6.531, 7.718], [2.01, 1.713, 7.687], [8.933, 10.345, 9.168], [0.376, 6.731, 10.609], [0.7, 6.01, 13.416], [7.966, 3.392, 10.645], [3.814, 0.082, 8.567], [1.738, 9.137, 7.643], [0.111, 5.353, 9.774], [9.003, 0.62, 12.378], [6.667, 7.214, 9.777], [5.314, 10.842, 14.897], [5.968, 1.824, 14.847], [0.465, 4.179, 5.978], [3.65, 2.209, 5.701], [6.368, 10.426, 12.479], [7.262, 10.575, 22.167], [2.014, 3.564, 22.184], [6.982, 8.728, 18.06], [2.014, 10.568, 22.172], [4.457, 7.061, 22.233], [10.197, 10.702, 16.886], [5.886, 3.564, 20.692], [9.701, 3.568, 22.23], [7.261, 3.571, 22.16], [0.641, 10.569, 20.7], [9.703, 7.071, 22.224], [1.492, 4.732, 13.955], [7.327, 4.868, 14.343], [6.918, 7.127, 12.759], [0.109, 8.782, 16.429], [4.905, 3.452, 17.023], [7.326, 5.503, 18.16], [2.014, 7.071, 22.182], [4.457, 3.559, 22.228], [0.643, 3.57, 20.709], [2.164, 5.421, 18.05], [6.418, 3.5, 18.54], [10.026, 5.319, 20.415], [4.321, 10.09, 16.327], [2.05, 8.816, 20.22], [0.993, 0.398, 18.375], [8.472, 7.083, 15.305], [9.754, 3.394, 15.192], [7.298, 8.818, 20.215], [10.109, 6.892, 16.731], [10.025, 8.82, 20.409], [0.664, 6.778, 18.497], [2.053, 5.321, 20.227], [8.556, 8.819, 21.797], [3.306, 1.811, 21.805], [7.468, 1.575, 18.1], [3.242, 6.935, 17.39], [7.3, 5.326, 20.211], [2.196, 2.059, 18.159], [4.457, 10.561, 22.231], [6.035, 7.018, 18.657], [9.703, 10.569, 22.223], [8.553, 1.819, 21.794], [7.297, 1.82, 20.209], [4.709, 2.885, 15.023], [6.051, 10.555, 18.523], [10.025, 1.822, 20.41], [4.77, 1.812, 20.409], [3.859, 1.36, 17.231], [1.504, 2.601, 16.273], [4.775, 5.315, 20.418], [3.306, 8.811, 21.806], [3.485, 3.703, 18.43], [4.597, 6.57, 16.021], [8.553, 5.319, 21.797], [1.045, 9.208, 14.473], [5.888, 10.565, 20.698], [0.838, 3.592, 18.563], [8.321, 10.232, 17.5], [9.595, 5.663, 13.36], [2.05, 1.824, 20.221], [4.774, 8.813, 20.415], [0.8, 5.171, 16.502], [7.263, 7.07, 22.176], [0.242, 0.417, 15.052], [0.644, 7.07, 20.706], [5.892, 7.065, 20.703], [3.309, 5.312, 21.811], [2.632, 3.416, 14.686], [9.322, 2.109, 17.442], [2.856, 9.416, 15.307], [5.939, 5.252, 16.711], [4.619, 8.42, 12.677], [8.055, 6.242, 13.891], [8.425, 7.278, 17.892], [5.556, 8.464, 16.552], [10.238, 3.653, 16.707], [3.47, 4.738, 16.106], [7.837, 7.994, 10.929], [4.688, 6.349, 14.056], [8.985, 4.791, 17.297], [6.498, 2.07, 16.443], [8.515, 3.311, 13.632]]}, "run_times": ["melt and quench of 2 cells with the learned potential PET-MAD, 64 runs (155 atoms): 1,816 to 5,618 s each on 4 vCPUs (AMD EPYC, Intel Xeon).", "r²SCAN relaxation, 128 runs (155 atoms): 90 to 798 s each on 16 vCPUs (AMD EPYC, Intel Xeon).", "HSE06 single point, 4 runs (155 atoms): 434 to 780 s each on 16 vCPUs (AMD EPYC)."]}